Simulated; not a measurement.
{"formula": "KCaNpCl6", "space_group": "P-31c", "property": "effective masses", "method": {"name": "r²SCAN+rVV10 without spin–orbit coupling or phonons, as the bare bands' conductivity masses, averaged over each edge's carriers at 300 K", "program": "The DFT code and BoltzTraP2 26.3.1"}, "notes": ["A carrier's mass is the harmonic mean over directions.", "The distance to the next band is the least at one k-point, among the states within 0.1 eV of the edge.", "The masses are averaged over magnetic domains.", "The moments are held in their order, which a real crystal may have lost at 300 K. Another order, even of nearly the same energy, can halve or double a heavy mass.", "Values are capped at 50 mₑ. A heavier mass is only rough, and the interpolation's noise can make it far too light.", "In reality an actinide's 5f bands are much changed by spin–orbit coupling and by correlation, which are left out, so the figures for any edge that is made of them are only a rough guide.", "The remaining notes are on the crystal's structure and ground state.", "A partly filled 5f shell has several states in r²SCAN, and a calculation can end in one that is up to 0.1 eV per atom above the lowest, with another gap and another ranking of the magnetic orders.", "The ground state's moments on neptunium are the spins alone, without the orbital moments that spin–orbit coupling brings. The real moments on neptunium, and their order, may be quite different, or they may vanish.", "r²SCAN puts the filled 5f levels of neptunium too high and the empty ones too low, so the real gap may be much wider than r²SCAN's, as it was by 1.5 to 2 eV in our tests of three dioxides.", "r²SCAN+rVV10 can choose the wrong magnetic order, or give one to a crystal that really has none."], "caution": "Some of these results are doubtful; see the notes after them.", "values": {"electron_mass_mₑ": "over 50", "electron_masses_by_direction_mₑ": {"in the ab plane": "over 50", "along c": "over 50"}, "electron_density_of_states_mass_mₑ": 21, "effective_density_of_conduction_states_at_300_K_per_cm3": 2.4e+21, "distance_to_the_next_conduction_band_of_its_spin_eV": 0.0, "hole_mass_mₑ": "over 50", "hole_masses_by_direction_mₑ": {"in the ab plane": "over 50", "along c": "over 50"}, "hole_density_of_states_mass_mₑ": 21, "effective_density_of_valence_states_at_300_K_per_cm3": 2.5e+21, "distance_to_the_next_valence_band_of_its_spin_eV": 0.0}, "structure": {"cell": {"a": 7.168, "c": 12.716}, "sites": [["K", "2b", 0, 0, 0], ["Ca", "2c", "1/3", "2/3", 0.25], ["Np", "2d", "2/3", "1/3", 0.25], ["Cl", "12i", -0.0023, 0.3642, 0.6312]], "relaxed_in": "r²SCAN+rVV10", "starting_structure": "a calculated one from the Alexandria database"}, "ground_state": {"method": "r²SCAN+rVV10", "program": "dft", "energy_above_hull_meV_per_atom": 62, "magnetic_order": "antiferromagnetic", "kind_of_order_is_decided_in_this_method": false}, "notes_on_the_results": {"notes": ["Electrons: 120 mₑ in the ab plane and 4800 along c, with a harmonic mean of 180. Their density-of-states mass, with all bands and valleys, is 20.8 mₑ. Two bands of one spin meet at the edge, to within 5 meV.", "Holes: 1000 mₑ in the ab plane and 490 along c, with a harmonic mean of 740. Their density-of-states mass, with all bands and valleys, is 21.3 mₑ. At the edge's own wavevector, the next band of its spin lies 0.01 eV lower. Among the states within 0.1 eV of the edge, that vertical distance falls to zero.", "The gap of these bands, 1.92 eV, is well under HSE06's, 3.84, so their edges may be other states than the real ones, or have other shapes.", "The magnetic cell is twice as large as the crystal's primitive cell. That folds the bands, so the next band can be the same one, brought from another wavevector.", "The interpolation failed our checks on a uniform k-mesh of 54 points, so these masses are from one of 128, with any finer points near the band edges.", "A check of the slopes at some points suggests that the interpolation makes the holes about 11% too light.", "The remaining notes are on the crystal's structure and ground state.", "The magnetic order is undecided, since the states that were compared may fill their orbitals differently.", "In its magnetic order, a distortion strains the crystal by up to 0.8% and shifts atoms by up to 0.03 Å, which is averaged out in the structure that is given."], "on_the_method": {"known_error": "We have no test on magnets or on bands as narrow as its electrons' and holes', whose masses depend strongly on the functional, and whose real carriers often hop as small polarons."}}, "run_times": {"this_property": ["r²SCAN+rVV10 single point with band energies, 13 runs (36 atoms, 45 k-points, spin-polarised): from 2.0 min (bands at 1 k-point) to 12 min (bands at 160 k-points) on 16 vCPUs, summing to 90 min.", "BoltzTraP2, band interpolation and Boltzmann transport, 2 runs (36 atoms, 28 bands): 4 s (20 irreducible k-points) and 5 s (46 irreducible k-points) on 4 vCPUs.", "Together these used 24 vCPU-hours."]}}